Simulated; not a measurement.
{"formula": "SrAu2In", "space_group": "R-3m", "property": "relaxed structure and formation energy", "method": {"name": "r²SCAN", "program": "dft", "known_error": "On alloys and other crystals with few anions or none in our tests, it missed measured formation enthalpies by 0.05 eV per atom and volumes by 1.5% on average. Its competing phases and elements may have used any of our builds. Put on one zero, their energies agreed within 0.13 meV per atom in nine of ten, but about one magnetic run in fifty ended in another state."}, "notes": ["A learned potential took the relaxation's first steps, and DFT finished it. No distortion of lower symmetry was looked for, except any that an order of spins or orbitals brings, so the crystal may be unstable against one.", "The values with spin–orbit coupling rest on a further run, with no atom moved. All the others leave it out.", "The hull is built from a list of measured and predicted phases of these elements, in the same method. Most of those were relaxed by a learned potential and then loosely by DFT, which in a few left the potential's cell as it was.", "In our tests the cohesive energies of 22 transition metals missed by 0.4 eV per atom on average, and a compound carries its elements' errors in proportion.", "The states at the Fermi level are averaged over about 0.1 eV.", "The formation energy is relative to fcc Sr (ferromagnetic in r²SCAN, unlike the real metal; the moments lower that metal by about 8 meV per Sr atom), fcc Au and tetragonal In."], "structure": {"cell": {"a": 4.756, "c": 15.533}, "sites": [["Sr", "3a", 0, 0, 0], ["Au", "6c", 0, 0, 0.2099], ["In", "3b", 0, 0, 0.5]], "relaxed_in": "r²SCAN", "before_relaxation": {"source": "a calculated one from the Alexandria database", "space_group": "R-3m", "cell": {"a": 4.819, "c": 15.423}, "sites": [["Sr", "3a", 0, 0, 0], ["Au", "6c", 0, 0, 0.2132], ["In", "3b", 0, 0, 0.5]]}}, "values": {"formation_energy_eV_per_atom": -0.633, "energy_above_hull_meV_per_atom": 65, "cohesive_energy_eV_per_atom": 3.39, "band_gap_eV": 0.0, "states_at_fermi_level_per_eV_per_atom": 0.42, "unenhanced_sommerfeld_coefficient_mJ_per_K2_per_mol_of_atoms": 1.0, "density_g_per_cm3": 9.76, "volume_Å3_per_atom": 25.36, "magnetic_order": "none", "formation_energy_with_spin_orbit_eV_per_atom": -0.633, "band_gap_with_spin_orbit_eV": 0.0, "states_at_fermi_level_with_spin_orbit_per_eV_per_atom": 0.43, "dimensions_of_bonding": 3, "is_polar": false, "nearest_neighbours_Å": {"Au–In": 2.83, "Sr–Au": 3.26}, "neighbours": {"Sr": "8 Au (2 at 3.26 and 6 at 3.35 Å) and 6 In at 3.77 Å", "Au": "3 In at 2.83 Å, 3 Au at 3.06 Å and 4 Sr (1 at 3.26 and 3 at 3.35 Å)", "In": "6 Au at 2.83 Å and 6 Sr at 3.77 Å [distorted icosahedron]"}, "lowest_mixture_of_other_formulas": [{"formula": "SrAu2In2", "space_group": "Pnma", "share_of_atoms": 0.625, "formation_energy_eV_per_atom": -0.641, "structure_is_from": "the Materials Project"}, {"formula": "SrAu2", "space_group": "Imma", "share_of_atoms": 0.375, "formation_energy_eV_per_atom": -0.793, "structure_is_from": "the Materials Project"}], "energy_above_that_mixture_meV_per_atom": 65}, "notes_on_the_results": {"notes": ["Another structure of this formula, one built by analogy in space group Fm-3m, lies 61 meV per atom above the crystal.", "No lower state came from starting with parallel spins."]}, "run_times": {"relaxation_and_ground_state": ["The learned potential PET-MAD, first guess at the structure, which DFT may not use (4 atoms): 19 s on 4 vCPUs (AMD EPYC).", "r²SCAN single point, 4 runs (4 atoms): from 11 s (432 k-points, light settings) to 27 s (432 k-points, spin-polarised, light settings) on 4 vCPUs (Intel Xeon), summing to 69 s.", "r²SCAN relaxation (4 atoms, 432 k-points, 5 steps): 36 s on 4 vCPUs (Intel Xeon).", "r²SCAN relaxation (4 atoms, 2,646 k-points, 5 steps): 21 s on 16 vCPUs (Intel Xeon).", "r²SCAN single point with band energies (4 atoms, 448 k-points, bands at 208 k-points): 18 s on 4 vCPUs (Intel Xeon).", "r²SCAN single point with density of states (4 atoms, 1,600 k-points): 18 s on 4 vCPUs (Intel Xeon).", "r²SCAN+SOC single point with density of states (4 atoms, 1,600 k-points): 45 s on 16 vCPUs (Intel Xeon).", "Together these used 28 vCPU-minutes."]}}